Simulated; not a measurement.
{"formula": "Y2TeS2", "space_group": "Immm", "property": "band gap", "method": {"name": "HSE06, without phonons or spin–orbit coupling, but for the values that name the coupling", "program": "dft", "known_error": "In our tests on 150 semiconductors to which it gave 1 to 4 eV, HSE06 missed the measured gap by 0.3 eV on average, and was up to about 1 eV too narrow in ionic ones."}, "notes": ["HSE06's band edges were sought on its k-mesh, at points where the ground state's bands lie at or near their edges, and where its own levels pointed to a narrower gap. So a place that symmetry doesn't fix is usually taken from those bands, and is only rough.", "The change that spin–orbit coupling makes to the gap is from HSE06 made self-consistent with it.", "In our tests on 16 gaps under 4 eV, HSE06 with the coupling was 0.2 eV narrower than measured on average, and it can be 1 eV narrower in an ionic crystal.", "Coordinates of k are in the reciprocal axes of the conventional cell."], "values": {"band_gap_eV": 2.57, "gap_type": "indirect", "valence_top_at": "Γ", "conduction_bottom_at": "zone-boundary point k = (0, 0, 1)", "least_direct_gap_eV": 2.84, "least_direct_gap_at": "near k = (0.33, 0, 1)", "band_gap_with_spin_orbit_eV": 2.46, "least_direct_gap_with_spin_orbit_eV": 2.8}, "structure": {"cell": {"a": 4.179, "b": 5.343, "c": 13.375}, "sites": [["Y", "4i", 0, 0, 0.1668], ["Te", "2b", 0, 0.5, 0.5], ["S", "4j", 0.5, 0, 0.2981]], "relaxed_in": "r²SCAN+rVV10", "starting_structure": "a calculated one from the Materials Project"}, "ground_state": {"method": "r²SCAN+rVV10", "program": "dft", "energy_above_hull_meV_per_atom": 15, "band_gap_eV": 2.14, "band_gap_with_spin_orbit_eV": 2.04, "magnetic_order": "none"}, "run_times": {"this_property": ["HSE06 single point with band energies, 2 runs (5 atoms): 5 s (32 k-points, bands at 1 k-point) and 15 s (72 k-points, bands at 5 k-points) on 16 vCPUs (AMD EPYC).", "HSE06+SOC single point with band energies (5 atoms, 32 k-points, bands at 1 k-point): 45 s on 16 vCPUs (AMD EPYC).", "Together these used 17 vCPU-minutes."]}}